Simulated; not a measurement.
{"formula": "TbCoSn", "space_group": "Pnma", "property": "plasma frequency and Fermi velocity", "method": {"name": "r²SCAN", "program": "Our DFT code and BoltzTraP2 26.3.1", "known_error": "In our tests on 28 metals, its plasma frequencies missed the measured ones by 13% in the median and were mostly too high, most of all in the magnets Fe and FeSn, at 1.7 and 2.6 times the measured."}, "notes": ["BoltzTraP2 interpolated the bands from 4564 irreducible k-points. The sums over the Fermi surface are at 300 K, without spin–orbit coupling. The plasma frequency is Drude's, unscreened. All electrons are taken to have one mean free path λ, which isn't calculated. Correlations that make electrons heavier are left out.", "These are the figures of the magnetic order that is given, and can change much with that order.", "The remaining notes are on the crystal's structure and ground state.", "A real form can lie above another if it is made at high pressure or temperature. DFT can also misrank two forms, as r²SCAN puts rutile above anatase, and hcp Co above bcc.", "Tb is calculated as trivalent, with its 4f electrons held in the core, so their moment and levels are left out. Its PAW file is pslibrary's, regenerated with an added f projector that was set by agreement with VASP.", "r²SCAN puts the magnetic metals Cr, Fe and Co too low in energy beside many of their compounds, so one that has been made can seem unstable, most of all where that element is among its competing phases.", "The ground state's values with spin–orbit coupling are our DFT code's without it, plus the changes that VASP finds in r²SCAN, since our DFT code can't add it with our PAW files that hold 4f electrons in the core.", "r²SCAN can give a metal moments that are too large, or that the real one lacks, and can choose the wrong order."], "caution": "The crystal's structure or ground state is in some doubt; see the notes after the results.", "values": {"plasma_frequency_eV": 1.5, "rms_fermi_velocity_1e5_m_per_s": 1.94, "resistivity_times_mean_free_path_1e-16_ohm_m2": 47.1, "lowest_plasma_frequency_eV": 1.4, "highest_plasma_frequency_eV": 1.58, "resistivity_times_mean_free_path_along_best_axis_1e-16_ohm_m2": 45.4, "resistivity_times_mean_free_path_along_worst_axis_1e-16_ohm_m2": 50.7}, "structure": {"cell": {"a": 7.4, "b": 4.599, "c": 7.443}, "sites": [["Tb", "4c", 0.0248, 0.25, 0.2108], ["Co", "4c", 0.3437, 0.25, 0.9333], ["Sn", "4c", 0.2071, 0.25, 0.6029]], "relaxed_in": "r²SCAN", "starting_structure": "a calculated one from the Materials Project"}, "ground_state": {"method": "r²SCAN", "program": "our DFT code", "energy_above_hull_meV_per_atom": 64, "magnetic_order_without_4f_moments": "antiferromagnetic"}, "notes_on_the_results": {"notes": ["The plasma frequency is 1.58 eV along b, 1.52 along c and 1.40 along a, with a root mean square of 1.50. On their own k-mesh, these sums have 0.49 states per eV and atom at the Fermi level.", "The resistivity times λ is 45.4 × 10⁻¹⁶ Ω m² along b, 45.6 along c and 50.7 along a, with a harmonic mean of 47.1.", "The remaining notes are on the crystal's structure and ground state.", "Another structure of this formula, one built by analogy with a form of TbCoSi, in space group P4/nmm, lies 25 meV per atom below the crystal."]}, "run_times": {"this_property": ["Our DFT code, r²SCAN single point with band energies, 18 runs (12 atoms, 350 k-points, spin-polarised): from 33 s (bands at 91 k-points) to 94 s (bands at 570 k-points) on 16 vCPUs (AMD EPYC), summing to 19 min.", "BoltzTraP2, band interpolation and Boltzmann transport, 4 runs (12 atoms): from 3 s (12 bands, 91 irreducible k-points) to 18 s (14 bands, 1,649 irreducible k-points) on 4 vCPUs (AMD EPYC), summing to 29 s.", "BoltzTraP2, band interpolation and Boltzmann transport (12 atoms, 14 bands, 4,564 irreducible k-points): 48 s on 32 vCPUs (AMD EPYC).", "Together these used 5.4 vCPU-hours."]}}